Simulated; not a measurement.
{"formula": "MgTa3S6", "space_group": "P6_322", "property": "optical response and colour of a metal", "method": {"name": "r²SCAN", "program": "dft", "known_error": "In our tests on 21 metals, its reflectance near 633 nm missed the measured one by 4 percentage points in the median, but by 19 to 28 in copper, TiN and AuAl₂, and in an earlier test by 38 in VN."}, "notes": ["The spectrum is that of independent particles, without local fields or spin–orbit coupling. The free electrons' damping isn't calculated, but taken as 0.1 eV. The transitions between bands are smeared by 0.1 eV, and their lifetimes, which would smooth peaks and dips, are left out.", "A reflectance is a flat surface's at normal incidence, and the colour is that of its mirror reflection in daylight. They and ε are means over polarisations. The film is free-standing and has that mean ε, and the sunlight is AM1.5G. The sphere is far smaller than the wavelength, and a value for a range is a mean over photon energy.", "The lowest plasmon is taken as the first energy at which ε₁ rises through zero with an ε₂ under 2, or under 5 if that zero is sharp. The strongest peak of energy loss can lie far higher."], "values": {"unscreened_plasma_energy_of_free_electrons_eV": 2.58, "least_unscreened_plasma_energy_over_polarisations_eV": 1.61, "polarisation_of_plasmon_and_onset": "across c", "lowest_plasmon_eV": 0.91, "interband_onset_eV": null, "width_of_clear_window_above_plasmon_eV": 1.04, "reflectance_percent": {"450 nm": 37, "550 nm": 31, "633 nm": 30, "650 nm": 29}, "permittivity_at_633_nm": {"ε1": 12, "ε2": 1.2}, "interband_ε2": {"0.5 eV": 0.54, "0.75 eV": 0.05, "1 eV": 0.0, "1.25 eV": 0.0, "1.5 eV": 0.03, "2 eV": 1.5, "3 eV": 9.5, "5 eV": 8.0}, "colour_CIELAB": {"L*": 63, "a*": 2, "b*": -7, "C*": 7}, "sunlight_absorbed_by_an_opaque_piece_percent": 70, "daylight_through_a_10_nm_film_percent": 54, "width_of_hyperbolic_range_eV": 0.21, "absorption_of_a_small_sphere_in_water_um2_per_um3": {"400 to 700 nm": 5.0, "700 to 1350 nm": 0.89}, "mean_interband_ε2_from_800_to_2500_nm": 0.06}, "structure": {"cell": {"a": 5.788, "c": 12.924}, "sites": [["Mg", "2c", "1/3", "2/3", 0.25], ["Ta", "2a", 0, 0, 0], ["Ta", "4f", "1/3", "2/3", 0.5018], ["S", "12i", -0.0006, 0.3317, 0.1204]], "relaxed_in": "r²SCAN", "starting_structure": "a guess, made by putting other elements into another crystal's structure, and relaxing or resizing it with learned potentials"}, "ground_state": {"method": "r²SCAN", "program": "dft", "energy_above_hull_meV_per_atom": 0, "magnetic_order": "none"}, "notes_on_the_results": {"notes": ["The free electrons' plasma energy is 2.58 eV (2.9 across c and 1.6 along c). The plasmon is given for light polarised across c, where the crystal conducts best. With the transitions between bands, the lowest plasmon lies at 0.91 eV, where that polarisation's ε₁ rises through zero and ε₂, with the free electrons' part, is 1.1. By axis, the lowest plasmons are: 0.91 eV across c and 0.60 eV along c.", "Up to 8 eV, the mean ε₂ of the transitions between bands has local peaks of 11 at 2.8 eV, 10 at 5.4 eV and 10 at 6.3 eV. For light polarised across c, the ε₂ of the transitions between bands is already over 1 at 0.3 eV, the lowest energy that is looked at, so no onset is given. But it falls under 1 higher up. Counting only energies below 5 eV, it stays there longest from 0.47 eV, and that stretch ends at 1.95 eV. It stays under 1 from the plasmon up to 1.95 eV, which is a clear window of 1.04 eV.", "At 633 nm, by axis, ε is 14 + 1.2i across c and 7.6 + 1.3i along c. Depending on the polarisation, it reflects 33% across c and 22% along c, a contrast of 11 points.", "Between 0.5 and 5 eV, a small sphere of it in water absorbs with its most prominent peak at 0.80 eV, where its cross-section for each volume is 34 μm² per μm³ and ε is −3.4 + 1.7i for the polarisation that absorbs most. The sphere's plasmon needs ε₁ near −3.5 and a small ε₂.", "From 0.65 eV to 0.86 eV the crystal is hyperbolic: ε₁ is negative for one polarisation and positive for another, and in both larger in size than ε₂. The loss matters least at 0.71 eV, where ε is −7.3 + 2.5i across c and 2.2 + 0.73i along c. Its lower end is set by the positive ε₁, and just beyond it ε is 0.87 + 1.0i along c. Its upper end is set by the negative ε₁, and just beyond it ε is −1.2 + 1.3i across c."]}, "run_times": {"this_property": ["r²SCAN single point with independent-particle optics (20 atoms, 256 k-points, 225 bands, k·p interpolation between the k-points): 4.0 min on 4 vCPUs (AMD EPYC)."]}}